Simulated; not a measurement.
{"formula": "KAg2RhCl6", "space_group": "R-3", "property": "spin–orbit splittings at the band edges", "method": {"name": "r²SCAN with spin–orbit coupling", "program": "dft", "known_error": "In our tests on 11 semiconductors with no atom heavier than tellurium, r²SCAN's split-off energies were typically 5% under the measured ones (in Carrier and Wei, arXiv:cond-mat/0403409), while its gaps are usually too narrow, and its spin splittings have had only one test against measurement (Sakano et al., arXiv:1205.3005)."}, "notes": ["The bands, and so the gap, were made self-consistent with spin–orbit coupling, with no atom moved.", "The crystal has an inversion, which with time reversal keeps every level twofold, so no band's spins are split.", "Coordinates of k are in the reciprocal axes of the conventional cell.", "The remaining notes are on the crystal's structure and ground state.", "r²SCAN+rVV10 puts Cu's and Ag's filled d levels too high, so such a compound's gap is typically 1 to 2 eV too narrow, and can close."], "structure": {"cell": {"a": 6.643, "c": 20.334}, "sites": [["K", "3a", 0, 0, 0], ["Ag", "6c", 0, 0, 0.1822], ["Rh", "3b", 0, 0, 0.5], ["Cl", "18f", 0.0105, 0.293, 0.567]], "relaxed_in": "r²SCAN+rVV10", "starting_structure": "a calculated one from the Alexandria database"}, "values": {"r²SCAN_gap_without_the_coupling_eV": 1.9, "r²SCAN_gap_with_the_coupling_eV": 1.88, "valence_top_at": "zone-boundary point k = (0.5, 0, 0.5)", "conduction_bottom_at": "zone-boundary point k = (0, 0.5, 1)", "valence_spin_splitting_meV": 0, "valence_spin_splitting_coefficient_α_eV_Å": 0, "conduction_spin_splitting_meV": 0, "conduction_spin_splitting_coefficient_α_eV_Å": 0}, "ground_state": {"method": "r²SCAN+rVV10", "program": "dft", "energy_above_hull_meV_per_atom": 39, "magnetic_order": "none"}, "notes_on_the_results": {"notes": ["Without the coupling, neither edge is a threefold level that lies clear of the other bands, so no split-off energy is given."]}, "run_times": {"this_property": ["r²SCAN single point, 2 runs (10 atoms): 9 s (196 k-points) and 11 s (50 k-points) on 4 vCPUs (Intel Xeon).", "r²SCAN single point with band energies, 2 runs (10 atoms, 50 k-points): 11 s (bands at 24 k-points) and 13 s (bands at 38 k-points) on 4 vCPUs (Intel Xeon).", "r²SCAN+SOC single point with band energies (10 atoms, 50 k-points, with a search for the band edges over many further k-points): 7 s on 16 vCPUs (Intel Xeon).", "Together these used 4.8 vCPU-minutes."]}}